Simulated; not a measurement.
{"formula": "FrI2F", "space_group": "P4/mmm", "property": "refractive index and optical absorption", "method": {"name": "r²SCAN+rVV10 by independent particles, moved to HSE06's gap, without excitons, local fields, phonons or spin–orbit coupling", "program": "dft", "known_error": "In our tests on 54 crystals with direct gaps over 1.2 eV, it missed the refractive index measured below the gap by 3% on average, while Abbe numbers were about a quarter too high, and absorption near the edge was often only half the measured."}, "notes": ["Local fields, which are strong in a molecule or a molecular ion, would lower the index most along its bonds, and can halve the birefringence. If p, d or f levels of I form a band edge, spin–orbit coupling mixes them, which can brighten a weak or forbidden transition, though not one that parity forbids, and can shrink the spread between polarisations.", "The onsets share the error of HSE06's gap. In our tests on 150 semiconductors to which it gave 1 to 4 eV, HSE06 missed the measured gap by 0.3 eV on average, and was up to about 1 eV too narrow in ionic ones.", "The remaining notes are on the crystal's structure and ground state.", "Nearly all the compounds of Fr from which the hull is built are copies of like elements' compounds, so a missing competing phase is likelier than usual.", "The gap of a halide in r²SCAN+rVV10 is typically 25 to 35% too narrow, by our tests.", "With spin–orbit coupling a gap in r²SCAN+rVV10 is usually too narrow, so it needn't be nearer the real one than the gap without."], "caution": "Some of these results are doubtful; see the notes after them.", "values": {"refractive_index_at_long_wavelengths": 2.0, "electronic_permittivity": 4.01, "refractive_index_at_589_nm": 2.13, "refractive_index_at_589_nm_by_polarisation": {"across c": 1.74, "along c": 2.75}, "birefringence_at_long_wavelengths": 0.786, "birefringence_at_589_nm": 1.015, "abbe_number": null, "onset_of_direct_absorption_at_1_per_μm_eV": 3.44, "onset_above_band_gap_eV": 1.29, "onset_of_direct_absorption_at_10_per_μm_eV": 3.56, "direct_absorption_at_589_nm_per_μm": 0, "efficiency_of_an_ideal_solar_cell_0.5_μm_thick_by_direct_absorption_percent": 3.0}, "structure": {"cell": {"a": 4.408, "c": 7.94}, "sites": [["Fr", "1a", 0, 0, 0], ["I", "2h", 0.5, 0.5, 0.3273], ["F", "1c", 0.5, 0.5, 0]], "relaxed_in": "r²SCAN+rVV10", "starting_structure": "a guess, made by putting other elements into another crystal's structure, with its cell estimated from like compounds, by learned potentials and a fit to DFT's volumes"}, "ground_state": {"method": "r²SCAN+rVV10", "program": "dft", "energy_above_hull_meV_per_atom": 22, "magnetic_order": "none"}, "notes_on_the_results": {"notes": ["Every transition is moved up by 0.71 eV, which makes the least direct gap 2.26 eV, as in HSE06. The band gap in HSE06 is 2.16 eV, and without phonons nothing is absorbed between the two.", "The transition across r²SCAN+rVV10's least direct gap, at Z, is weak: its Kane energy 2|p|²/m is 0.09 eV, as a mean over polarisations (0.13 across c and 0.00 along c). That is summed over the 2 transitions within about 0.03 eV of the lowest. The first transition at that point whose mean Kane energy is 1 eV or more lies 1.20 eV higher.", "Direct absorption that is under 1 per μm, but can still matter in a thick piece, begins at the least direct gap of 2.26 eV.", "Some polarisation reaches 1 per μm at 3.43 eV, and at 4.85 eV all of them do, a spread of 1.42 eV. By axis, it is first reached at 4.85 eV across c and 3.43 eV along c.", "Up to 9 eV, the mean ε₂, smoothed by 0.1 eV, has peaks of 11 at 3.9 eV and 5.2 at 7.8 eV.", "The mean index rises by 0.1170 from 656 to 486 nm, for an Abbe number of 9.6, which doesn't count, since the crystal absorbs at or near those wavelengths.", "Sunlight (AM1.5G) offers 11.4 mA/cm² above the band gap of 2.16 eV, of which a film 500 nm thick on a mirror, with no reflection at its front, absorbs 1.8 by direct transitions. With only the radiative loss of a perfect absorber with that gap, a film's efficiency would be 3.0%.", "Spin–orbit coupling, which is left out, narrows the least direct gap by 0.35 eV, and may move the onsets by as much. The absorption at 589 nm could then be much stronger. A solar cell's efficiency could be far from this one."]}, "run_times": {"this_property": ["HSE06 single point with band energies, 2 runs (4 atoms, 108 k-points): 8 s (bands at 4 k-points) and 13 s (bands at 1 k-point) on 16 vCPUs (Intel Xeon).", "r²SCAN+rVV10 single point with independent-particle optics, 2 runs (4 atoms, 100 k-points): 20 s (1 k-point for the optics, 10 empty bands) and 2.8 min (27 empty bands, k·p interpolation between the k-points) on 4 vCPUs (Intel Xeon).", "Together these used 18 vCPU-minutes."]}}